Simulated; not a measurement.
{"formula": "Zr6AuC4", "space_group": "Cmcm", "property": "optical response and colour of a metal", "method": {"name": "r²SCAN", "program": "dft", "known_error": "In our tests on 21 metals, its reflectance near 633 nm missed the measured one by 4 percentage points in the median, but by 19 to 28 in copper, TiN and AuAl₂, and in an earlier test by 38 in VN."}, "notes": ["The spectrum is that of independent particles, without local fields or spin–orbit coupling. The free electrons' damping isn't calculated, but taken as 0.1 eV. The transitions between bands are smeared by 0.1 eV, and their lifetimes, which would smooth peaks and dips, are left out.", "A reflectance is a flat surface's at normal incidence, and the colour is that of its mirror reflection in daylight. They and ε are means over polarisations. The film is free-standing and has that mean ε, and the sunlight is AM1.5G. The sphere is far smaller than the wavelength, and a value for a range is a mean over photon energy.", "The lowest plasmon is taken as the first energy at which ε₁ rises through zero with an ε₂ under 2, or under 5 if that zero is sharp. The strongest peak of energy loss can lie far higher. Over 8 eV ε₁ often grazes zero, so the plasmon can be many eV wide, and another zero could have counted. Its energy hasn't been tested against measurement."], "structure": {"cell": {"a": 3.385, "b": 11.262, "c": 17.792}, "sites": [["Zr", "4a", 0, 0, 0], ["Zr", "4c", 0, 0.1477, 0.25], ["Zr", "8f", 0, 0.2755, 0.5772], ["Zr", "8f", 0, 0.4619, 0.149], ["Au", "4c", 0, 0.8374, 0.25], ["C", "8f", 0, 0.0894, 0.1217], ["C", "8f", 0, 0.3609, 0.0395]], "relaxed_in": "r²SCAN", "starting_structure": "a calculated one from the Alexandria database"}, "values": {"unscreened_plasma_energy_of_free_electrons_eV": 2.68, "least_unscreened_plasma_energy_over_polarisations_eV": 1.59, "polarisation_of_plasmon_and_onset": "along a", "lowest_plasmon_eV": 16.19, "interband_onset_eV": null, "reflectance_percent": {"450 nm": 41, "550 nm": 42, "633 nm": 43, "650 nm": 42}, "permittivity_at_633_nm": {"ε1": 4.9, "ε2": 13}, "interband_ε2": {"0.5 eV": 54, "0.75 eV": 42, "1 eV": 32, "1.25 eV": 25, "1.5 eV": 15, "2 eV": 13, "3 eV": 11, "5 eV": 9.3}, "colour_CIELAB": {"L*": 71, "a*": 1, "b*": 1, "C*": 2}, "sunlight_absorbed_by_an_opaque_piece_percent": 49, "daylight_through_a_10_nm_film_percent": 33, "width_of_hyperbolic_range_eV": 0.0, "absorption_of_a_small_sphere_in_water_um2_per_um3": {"400 to 700 nm": 15, "700 to 1350 nm": 7.4}, "mean_interband_ε2_from_800_to_2500_nm": 32}, "ground_state": {"method": "r²SCAN", "program": "dft", "energy_above_hull_meV_per_atom": 0, "magnetic_order": "none"}, "notes_on_the_results": {"notes": ["The free electrons' plasma energy is 2.68 eV (3.4 along a, 2.8 along b and 1.6 along c). The plasmon is given for light polarised along a, where the crystal conducts best. That polarisation's ε₁ first rises through zero at 1.83 eV, but with an ε₂ of 11 that is too damped to count as a plasmon. The lowest zero that is sharp, or has little loss, is the plasmon at 16.19 eV.", "For light polarised along a, the ε₂ of the transitions between bands is already over 1 at 0.3 eV, the lowest energy that is looked at, so no onset is given. A clear window, in which it stays under 1 just above the plasmon, is looked for only where the plasmon lies under 5 eV.", "At 633 nm, depending on the polarisation, it reflects 42% along a, 41% along b and 44% along c, a contrast of 3 points.", "The absorption of a small sphere of it in water has no strong, clear peak between 0.5 and 5 eV, but rises to 46 μm² per μm³ by 5 eV. The sphere's plasmon needs ε₁ near −3.5 and a small ε₂.", "From 0.3 eV, the lowest energy that is looked at, to 1.23 eV, ε₁ is negative for one polarisation and positive for another, and that is the widest of several such stretches. But to count as hyperbolic it has to be larger in size than ε₂ in both, and no such range is 0.05 eV wide. Within that stretch it comes nearest at 0.61 eV, where ε is −26 + 46i along a, −7.7 + 61i along b and 17 + 31i along c."]}, "run_times": {"this_property": ["r²SCAN single point with independent-particle optics (22 atoms, 216 k-points, 108-point k-mesh for the optics, 273 bands, k·p interpolation between the k-points): 1.9 min on 16 vCPUs (Intel Xeon)."]}}